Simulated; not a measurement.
{"fragment": "CO", "formula": "CO", "face": "Al₃Sc(111)", "about": "Part of a network of reactions for the thermal atomic layer deposition of Al3Sc on itself. The slab was cut from the crystal at rev-vdW-DF2's lattice (a = 4.094 Å), and is 7.3 Å thick, with its lowest 50% of atoms held and Al and Sc outermost. In rev-vdW-DF2 it had the lowest surface energy of 9 endings of 5 low-index faces that aren't polar, each in its smallest cell, at chemical potentials midway between those of the film's equilibria with its two neighbouring solids. In rev-vdW-DF2's tests of this slab with Cl, CO and an adatom, a finer k-mesh than the energies' moved an energy of adsorption by up to 0.03 eV (2.3%), a wider cell (where the site was the same) by 0.04 eV (2.8%), and more held layers by 0.11 eV (7.6%), where the percentages are of those energies' mean size.", "method": "Plane-wave PAW DFT. rev-vdW-DF2 made the structures and vibrations, from starts that learned potentials proposed, and r²SCAN+rVV10, optB88-vdW and RPBE are single points on those structures. optB88-vdW is close kin to rev-vdW-DF2, so their agreement shows little, and RPBE has no dispersion, so it binds large fragments too weakly. A star marks what is adsorbed. Each fragment is alone in its cell on a clean face, where a film that grows is crowded and rough. Energies are electronic, with no zero-point energy unless they say so. The slab is Al48Sc16, with its lowest 32 atoms held, in a cell of 1.16 nm² by 22.5 Å, with a dipole correction. Its k-mesh is 2×2 shifted for structures and 3×3 shifted for energies, which are extrapolated from a Gaussian smearing of 0.2 eV. Each energy had a search for lower electronic states. rev-vdW-DF2's also tested for a magnet, and the other methods have spin only where it found one. Free molecules and solids were relaxed in rev-vdW-DF2 too, in cells and meshes of their own, and each method has one cutoff for them and the slab. Atoms count as bonded within 1.22 times the sum of their covalent radii plus 0.1 Å, and hollows of different stacking aren't told apart. Wavenumbers are with the slab held still, so by the reduced mass the stretch of a bond to one of its atoms is too low, by up to about half where that atom is much the lighter.", "search": "The learned potential PET-MAD relaxed 40 starts, which were made by docking it at random sites. It then tried 16 changes to the lowest. Another learned potential relaxed 48 more starts. DFT relaxed 5 of the proposed structures.", "known_errors": ["Against 9 binding energies of H, O and small molecules on Ru, Rh and Ir, derived from measurements, the mean absolute error was 0.33 eV (29% of the mean size) in rev-vdW-DF2, 0.49 (43%) in r²SCAN+rVV10, 0.33 (29%) in optB88-vdW and 0.29 (25%) in RPBE. In rev-vdW-DF2, all of them were too strong. RPBE's error is mostly that of NH₃ and two alkanes, which it binds too weakly or not at all. In rev-vdW-DF2, 7 differences between them of over 0.2 eV (0.61 on average) were 25% off, and 100% had the right sign. So rev-vdW-DF2 missed our pass mark (0.2 eV and 25%, with differences under 50% off and 85% right in sign). Trends between faces are barely tested. No measured case had a halogen, a precursor or a large ligand, or was on Mo or a compound.", "A random 75 early fragments were searched again, about three times as hard and from another seed. In rev-vdW-DF2 that found a state over 0.1 eV lower (3% of a mean formation energy) in 6 of them, by at most 0.8 eV. The larger ones among them had had about 50 to 65 starts on PET-MAD, where later ones have 112."], "adsorption_energy_eV": {"reaction": "CO(g) → CO*", "rev-vdW-DF2": -1.16, "r²SCAN+rVV10": -1.15, "optB88-vdW": -1.17, "RPBE": -0.79, "range": "0.38 eV, 36% of their mean size (0.02 eV without RPBE)", "signs": "agree"}, "formation_energy_eV": {"reaction": "CH4(g) + H2O(g) → CO* + 3 H2(g)", "rev-vdW-DF2": 1.59, "r²SCAN+rVV10": 1.92, "optB88-vdW": 1.46, "RPBE": 1.93, "range": "0.47 eV, 27% of their mean size (0.46 eV without RPBE)", "signs": "agree"}, "desorption": {"about": "Whole, by detailed balance with an ideal gas, assuming that every collision sticks with no barrier, on 15 sites a nm². It may react sooner. The adsorbate's atoms vibrate harmonically on a rigid slab, with imaginary modes and those under 50 cm⁻¹ raised to that, which understates the entropy of what is loosely bound.", "°C": [200, 300, 400], "rev-vdW-DF2_zero_point_change_on_adsorbing_eV": 0.05, "free_energy_of_adsorption_at_10_Pa_eV": {"rev-vdW-DF2": [-0.06, 0.16, 0.38], "r²SCAN+rVV10": [-0.04, 0.17, 0.39], "optB88-vdW": [-0.07, 0.15, 0.37], "RPBE": [0.31, 0.53, 0.75]}, "log10_rate_constant_per_s": {"rev-vdW-DF2": [3.5, 5.5, 6.9], "r²SCAN+rVV10": [3.7, 5.7, 7.0], "optB88-vdW": [3.5, 5.5, 6.9], "RPBE": [7.5, 8.8, 9.7], "range": [4.0, 3.3, 2.8], "range_without_RPBE": [0.2, 0.2, 0.1]}}, "in_rev-vdW-DF2": {"bonded": "C to 1 Sc", "bonds_to_the_slab_Å": {"C1–Sc(s)": [2.23]}, "own_bonds_Å": {"C1–O2": 1.15}, "bader_charge_e": -0.36, "bader_charges_e": {"C1": 0.75, "O2": -1.12}, "work_function_eV": {"clean": 4.43, "with_it": 4.65}, "d_band_centre_of_the_bonded_atoms_when_clean_eV": 1.95, "largest_move_of_a_slab_atom_Å": 0.02, "wavenumbers_cm-1": "28 33 269 333 336 1965", "poses_and_their_eV_above_it_on_the_structures_mesh": [["C to 1 Sc", 0.0], ["C to 2 Al and 1 Sc; O to 1 Sc", 0.32], ["C to 3 Al and 2 Sc; O to 1 Al and 1 Sc", 0.49]], "structure_Å": "C1 0.00 0.00 2.02; O2 0.00 -0.01 3.17; Sc(s) 0.00 0.02 -0.21"}, "doubts": ["Some of these results are doubtful; see the notes after them."], "notes_on_the_results": {"doubts": ["In DFT 1 of its 5 starts didn't stay whole, and the lowest of those became C* + O*, so this minimum may be a high and short-lived one, whose energy is no guide to how strongly the face binds it."]}, "run_times": ["a search for a fragment's poses with the learned potential PET-MAD (66 atoms): 169 s on 16 vCPUs (AMD EPYC).", "relaxations with a learned potential, and not DFT (66 atoms): 6 s on one shared H100.", "rev-vdW-DF2 relaxation of a slab, 6 runs (64 to 66 atoms): 17 to 77 s each on 16 vCPUs (AMD EPYC, Intel Xeon).", "rev-vdW-DF2 single point on a slab, with a search for lower electronic states, 3 runs (64 to 66 atoms): 12 to 124 s each on 16 vCPUs (AMD EPYC).", "r²SCAN+rVV10 single point on a slab, with a search for lower electronic states, 2 runs (64 to 66 atoms): 69 to 94 s each on 16 vCPUs (AMD EPYC).", "optB88-vdW single point on a slab, with a search for lower electronic states, 2 runs (64 to 66 atoms): 29 to 44 s each on 16 vCPUs (AMD EPYC, Intel Xeon).", "RPBE single point on a slab, with a search for lower electronic states, 2 runs (64 to 66 atoms): 25 to 28 s each on 16 vCPUs (AMD EPYC, Intel Xeon).", "rev-vdW-DF2 force constants of an adsorbate by finite differences in the DFT code (66 atoms): 149 s on 16 vCPUs (AMD EPYC)."]}